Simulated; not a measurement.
{"material": "LuB₂ on Si(110)", "family": "metallic compounds on silicon and germanium", "design": {"semiconductor": "Si", "face": "(110)", "contact": "LuB2"}, "name": "LuB₂ on Si(110)", "semiconductor": "Si", "semiconductor_face": "(110)", "contact": "LuB2", "contact_structure": "relaxed from COD 1510749", "contact_space_group": "P6/mmm", "spin": "none, so any magnetic order is left out", "terminating_element": null, "segregated_element": null, "method": "Periodic cells of alternating semiconductor and contact, each with two interfaces and its own orientation of the contact, which takes the strain. The learned potential PET-MAD chose each cell's endings and arrangement. Our DFT code then relaxed all but the semiconductor's middle in r²SCAN (PAW, 480 eV). A barrier joins r²SCAN's Fermi level to the bulk's HSE06 band edges through the electrostatic potential in that middle, with spin–orbit coupling in the valence edge. It and the interface energy are means of the cell's two interfaces. The interface energy is against the bulk semiconductor and the strained contact, whose strain energy is the learned potential's, at the chemical potentials given, which are in the middle of any range that is left free, and against the pure element for any added atoms. That with no reservoir has each cell at the potentials that favour it least, of those that the two crystals allow. A relaxation has settled once its forces are under 0.12 eV/Å and the next step promises under 0.03 eV, or once they are under 0.35 eV/Å and two steps have gained under 0.03 eV.", "check_against_measurements": {"summary": "This method failed its comparison with measurements on such contacts. Against published barriers of 12 compound contacts on Si and Ge, half of them sputtered nitrides and most with one reading, it was 0.30 eV off (root mean square). The difference between two contacts was 0.36 eV off, which is worse than the 0.26 eV of predicting none, and had the right sign in only 7 of 18 pairs that differ by 0.2 eV or more. Three of the nitrides, including the worst miss, had an amorphous layer at the interface, which the calculation lacks, but it fails without them too. SiGe and interface energies are unchecked. So these values are this method's, and aren't known to be a real contact's.", "properties": {}}, "known_limit": "Where our DFT code holds a lanthanide's 4f shell in the core, it uses pslibrary's PAW files with an added f projector. That projector was set by agreement with VASP, so a repeat in VASP isn't wholly independent.", "notes": ["the 4f electrons of Lu are held in the core, as for a trivalent atom", "every interface is clean and at 0 K; the search lets the outer 3 to 4 Å of each crystal mix, which for a reactive metal can take up most or all of the contact, as that may be only 11 Å thick", "the search is short and can miss the lowest arrangement, and the barriers have no image lowering or band bending", "the k-mesh is shifted to leave out the zone's centre, so states at a band's very edge aren't sampled; a negative barrier means that the Fermi level lies in the band, and its size is rough", "VASP supplied the band edges' small steps from the k-mesh to the true extrema, and the spin–orbit shift"], "electron_barrier_eV": 0.5, "hole_barrier_eV": 0.62, "hse06_band_gap_eV": 1.12, "interface_energy_J_per_m2": 1.21, "interface_energy_with_no_reservoir_J_per_m2": 1.75, "values_are": "means over the cells", "cells_without_a_result": 0, "barrier_standard_error_eV": 0.11, "barrier_standard_error_is": "from these cells' scatter", "chemical_potentials_against_the_elements_eV": {"Si": 0.0, "Lu": -1.19, "B": -0.59}, "cells": [{"contact_face": "(11-20)", "contact_strains_percent": [3.9, -2.9], "area_angstrom2": 41.8, "formula": "B32Lu18Si48", "electron_barrier_eV": 0.43, "hole_barrier_eV": 0.69, "interface_energy_J_per_m2": 0.92, "k_mesh": [4, 4, 1], "largest_force_eV_per_angstrom": 0.088, "relaxation_settled": true, "thickest_mixed_layer_angstrom": 0.3, "contact_atoms": 50, "contact_atoms_over_3.6_angstrom_from_the_semiconductors": 30, "structure_from_the_learned_potential": {"lattice_angstrom": [[3.846, 5.44, 0.0], [-3.846, 5.44, 0.0], [-1.95, -0.66, 36.99]], "species": ["B", "B", "Lu", "B", "Lu", "B", "Lu", "B", "B", "B", "B", "Lu", "B", "B", "B", "B", "Lu", "Lu", "Si", "Si", "Lu", "Si", "Si", "Si", "Si", "Si", "Si", "Si", "Si", "Si", "Si", "Si", "Si", "Si", "Si", "Si", "Si", "Si", "Si", "Si", "Si", "Si", "Si", "Si", "Si", "Si", "Si", "Si", "Si", "Si", "Si", "Si", "Si", "Si", "Si", "Si", "Si", "Si", "Si", "Si", "Si", "Si", "Si", "Si", "Si", "Lu", "Si", "Si", "Lu", "Lu", "B", "B", "B", "B", "Lu", "B", "B", "B", "B", "Lu", "Lu", "B", "B", "Lu", "B", "B", "B", "B", "B", "B", "Lu", "Lu", "B", "B", "B", "B", "Lu", "Lu"], "cartesian_positions_angstrom": [[-1.914, 6.902, -16.115], [1.946, 6.902, -16.116], [0.014, 5.098, -16.085], [-1.907, 3.271, -16.108], [0.014, 10.52, -16.083], [1.936, 3.271, -16.108], [0.012, 2.371, -14.516], [-1.922, 5.974, -14.496], [1.948, 5.974, -14.495], [-1.915, 4.209, -14.485], [1.944, 4.209, -14.484], [0.013, 7.811, -14.457], [2.083, 6.924, -13.065], [-2.058, 6.924, -13.065], [-1.759, 3.243, -13.03], [1.784, 3.241, -13.03], [0.014, 5.22, -12.763], [0.013, 10.396, -12.694], [-1.117, 7.756, -11.535], [1.144, 7.758, -11.533], [0.013, 2.494, -11.172], [0.01, -0.032, -9.808], [0.012, 5.211, -9.744], [-1.819, 6.696, -9.479], [1.842, 6.697, -9.479], [0.007, 9.59, -7.76], [0.006, 4.011, -7.717], [-1.961, 2.725, -7.658], [1.973, 2.725, -7.658], [-1.9, 6.794, -5.757], [1.909, 6.794, -5.757], [-3.843, 5.456, -5.788], [0.004, 5.411, -5.788], [0.0, 9.519, -3.846], [0.0, 4.08, -3.846], [1.923, 2.72, -3.846], [-1.923, 2.72, -3.846], [-1.923, 6.8, -1.923], [1.923, 6.8, -1.923], [-3.846, 5.44, -1.923], [0.0, 5.44, -1.923], [0.0, 9.519, 0.0], [0.0, 4.08, 0.0], [-1.923, 8.159, 0.0], [-1.923, 2.72, 0.0], [-1.923, 6.8, 1.923], [1.923, 6.8, 1.923], [-3.846, 5.44, 1.923], [0.0, 5.44, 1.923], [0.0, 9.519, 3.846], [0.0, 4.08, 3.846], [-1.923, 8.159, 3.846], [-1.923, 2.72, 3.846], [-1.927, 6.828, 5.788], [1.919, 6.784, 5.789], [-3.833, 5.446, 5.757], [-0.023, 5.446, 5.758], [0.038, 9.514, 7.658], [-0.05, 4.075, 7.66], [1.916, 2.79, 7.714], [1.917, 8.091, 7.761], [-0.102, 5.544, 9.477], [-3.762, 5.544, 9.476], [-1.931, 7.028, 9.741], [1.915, 6.833, 9.806], [1.915, 4.301, 11.163], [-0.801, 4.474, 11.529], [-3.062, 4.474, 11.532], [1.912, 7.276, 12.695], [-1.932, 7.016, 12.76], [-0.167, 8.99, 13.023], [0.146, 3.551, 13.024], [-0.16, 10.748, 13.058], [0.138, 5.309, 13.058], [-1.934, 4.43, 14.451], [-0.016, 2.586, 14.476], [-0.003, 8.027, 14.476], [-0.023, 0.821, 14.49], [0.002, 6.26, 14.491], [1.912, 4.429, 14.514], [1.912, 7.16, 16.078], [-0.012, 8.964, 16.101], [-0.007, 3.524, 16.101], [-1.934, 7.142, 16.082], [-0.017, 10.775, 16.108], [-0.004, 5.335, 16.108], [-0.009, 8.051, 17.692], [-0.013, 2.611, 17.692], [-0.011, 6.244, 17.693], [-0.01, 0.804, 17.693], [-1.935, 4.431, 17.688], [1.911, 4.429, 17.698], [-0.013, 5.332, 19.29], [-0.011, 10.772, 19.289], [-0.009, 3.526, 19.291], [-0.013, 8.965, 19.291], [1.911, 7.151, 19.286], [-1.936, 7.149, 19.297]]}, "structure_relaxed_in_r2scan": {"lattice_angstrom": [[3.846, 5.44, 0.0], [-3.846, 5.44, 0.0], [-1.942, -0.598, 37.108]], "species": ["B", "B", "Lu", "B", "Lu", "B", "Lu", "B", "B", "B", "B", "Lu", "B", "B", "B", "B", "Lu", "Lu", "Si", "Si", "Lu", "Si", "Si", "Si", "Si", "Si", "Si", "Si", "Si", "Si", "Si", "Si", "Si", "Si", "Si", "Si", "Si", "Si", "Si", "Si", "Si", "Si", "Si", "Si", "Si", "Si", "Si", "Si", "Si", "Si", "Si", "Si", "Si", "Si", "Si", "Si", "Si", "Si", "Si", "Si", "Si", "Si", "Si", "Si", "Si", "Lu", "Si", "Si", "Lu", "Lu", "B", "B", "B", "B", "Lu", "B", "B", "B", "B", "Lu", "Lu", "B", "B", "Lu", "B", "B", "B", "B", "B", "B", "Lu", "Lu", "B", "B", "B", "B", "Lu", "Lu"], "cartesian_positions_angstrom": [[-1.914, 6.865, -16.156], [1.936, 6.865, -16.156], [0.01, 5.058, -16.136], [-1.916, 3.235, -16.149], [0.01, 10.485, -16.13], [1.935, 3.235, -16.149], [0.009, 2.33, -14.543], [-1.911, 5.938, -14.562], [1.929, 5.938, -14.561], [-1.909, 4.17, -14.55], [1.93, 4.17, -14.55], [0.01, 7.78, -14.494], [2.058, 6.879, -13.1], [-2.039, 6.879, -13.101], [-1.78, 3.208, -13.073], [1.798, 3.208, -13.073], [0.01, 5.163, -12.8], [0.009, 10.374, -12.708], [-1.118, 7.72, -11.539], [1.135, 7.72, -11.54], [0.008, 2.438, -11.231], [0.007, -0.025, -9.787], [0.007, 5.231, -9.73], [-1.835, 6.716, -9.458], [1.85, 6.716, -9.458], [0.005, 9.604, -7.74], [0.005, 4.036, -7.692], [-1.962, 2.744, -7.642], [1.971, 2.743, -7.642], [-1.903, 6.803, -5.749], [1.908, 6.803, -5.749], [-3.844, 5.465, -5.782], [0.003, 5.42, -5.779], [0.0, 9.519, -3.846], [0.0, 4.08, -3.846], [1.923, 2.72, -3.846], [-1.923, 2.72, -3.846], [-1.923, 6.8, -1.923], [1.923, 6.8, -1.923], [-3.846, 5.44, -1.923], [0.0, 5.44, -1.923], [0.0, 9.519, 0.0], [0.0, 4.08, 0.0], [-1.923, 8.159, 0.0], [-1.923, 2.72, 0.0], [-1.923, 6.8, 1.923], [1.923, 6.8, 1.923], [-3.846, 5.44, 1.923], [0.0, 5.44, 1.923], [0.0, 9.519, 3.846], [0.0, 4.08, 3.846], [-1.923, 8.159, 3.846], [-1.923, 2.72, 3.846], [-1.925, 6.818, 5.777], [1.921, 6.772, 5.78], [-3.831, 5.436, 5.747], [-0.02, 5.435, 5.748], [0.039, 9.494, 7.638], [-0.048, 4.054, 7.638], [1.919, 2.762, 7.69], [1.919, 8.073, 7.738], [-0.087, 5.521, 9.453], [-3.772, 5.52, 9.453], [-1.93, 7.004, 9.725], [1.917, 6.821, 9.782], [1.916, 4.353, 11.222], [-0.804, 4.51, 11.53], [-3.057, 4.51, 11.53], [1.915, 7.295, 12.699], [-1.931, 7.066, 12.79], [-0.142, 9.021, 13.062], [0.126, 3.581, 13.062], [-0.134, 10.789, 13.09], [0.118, 5.35, 13.09], [-1.932, 4.448, 14.483], [-0.005, 2.618, 14.539], [-0.011, 8.058, 14.539], [-0.006, 0.85, 14.551], [-0.012, 6.29, 14.551], [1.915, 4.458, 14.533], [1.915, 7.182, 16.119], [-0.006, 8.992, 16.138], [-0.011, 3.552, 16.138], [-1.932, 7.169, 16.125], [-0.01, 10.802, 16.145], [-0.007, 5.362, 16.145], [-0.008, 8.075, 17.741], [-0.01, 2.636, 17.74], [-0.009, 6.271, 17.742], [-0.008, 0.831, 17.742], [-1.932, 4.457, 17.751], [1.914, 4.454, 17.757], [-0.01, 5.357, 19.356], [-0.009, 10.796, 19.356], [-0.007, 3.552, 19.356], [-0.009, 8.992, 19.356], [1.914, 7.174, 19.34], [-1.932, 7.171, 19.346]]}}, {"contact_face": "(10-10)", "contact_strains_percent": [-0.1, -2.9], "area_angstrom2": 104.6, "formula": "B72Lu45Si121", "electron_barrier_eV": 0.23, "hole_barrier_eV": 0.89, "interface_energy_J_per_m2": 1.27, "k_mesh": [4, 2, 1], "largest_force_eV_per_angstrom": 0.086, "relaxation_settled": true, "thickest_mixed_layer_angstrom": 0.0, "contact_atoms": 117, "contact_atoms_over_3.6_angstrom_from_the_semiconductors": 74, "structure_from_the_learned_potential": {"lattice_angstrom": [[-7.693, 5.44, 0.0], [-3.846, -10.879, 0.0], [0.457, -4.421, 35.794]], "species": ["Lu", "Lu", "Lu", "Lu", "Lu", "Lu", "Lu", "Lu", "Lu", "B", "B", "B", "B", "B", "B", "B", "B", "B", "B", "B", "B", "B", "B", "B", "B", "B", "B", "Lu", "Lu", "Lu", "Lu", "Lu", "Lu", "Lu", "Lu", "Lu", "Si", "Si", "Si", "Si", "Si", "Si", "Si", "Si", "Si", "Si", "Si", "Si", "Si", "Si", "Si", "Si", "Si", "Si", "Si", "Si", "Si", "Si", "Si", "Si", "Si", "Si", "Si", "Si", "Si", "Si", "Si", "Si", "Si", "Si", "Si", "Si", "Si", "Si", "Si", "Si", "Si", "Si", "Si", "Si", "Si", "Si", "Si", "Si", "Si", "Si", "Si", "Si", "Si", "Si", "Si", "Si", "Si", "Si", "Si", "Si", "Si", "Si", "Si", "Si", "Si", "Si", "Si", "Si", "Si", "Si", "Si", "Si", "Si", "Si", "Si", "Si", "Si", "Si", "Si", "Si", "Si", "Si", "Si", "Si", "Si", "Si", "Si", "Si", "Si", "Si", "Si", "Si", "Si", "Si", "Si", "Si", "Si", "Si", "Si", "Si", "Si", "Si", "Si", "Si", "Si", "Si", "Si", "Si", "Si", "Si", "Si", "Si", "Si", "Si", "Si", "Si", "Si", "Si", "Si", "Si", "Si", "Lu", "Lu", "Lu", "Lu", "Lu", "Lu", "Lu", "Lu", "Lu", "B", "B", "B", "B", "B", "B", "B", "B", "B", "B", "B", "B", "B", "B", "B", "B", "B", "B", "Lu", "Lu", "Lu", "Lu", "Lu", "Lu", "Lu", "Lu", "Lu", "B", "B", "B", "B", "B", "B", "B", "B", "B", "B", "B", "B", "B", "B", "B", "B", "B", "B", "Lu", "Lu", "Lu", "Lu", "Lu", "Lu", "Lu", "Lu", "Lu", "B", "B", "B", "B", "B", "B", "B", "B", "B", "B", "B", "B", "B", "B", "B", "B", "B", "B"], "cartesian_positions_angstrom": [[-4.627, 3.279, -15.146], [-6.369, -4.586, -15.131], [-7.194, 5.087, -15.124], [-8.896, -2.77, -15.11], [-4.213, -1.548, -15.107], [-6.75, 0.272, -15.107], [-1.635, -3.368, -15.085], [-2.046, 1.483, -15.098], [-3.78, -6.4, -15.086], [-8.709, -5.23, -14.253], [-3.533, -8.81, -14.2], [-6.566, -2.152, -14.189], [-4.39, 0.91, -14.198], [-4.034, -3.988, -14.172], [-6.153, -7.002, -14.186], [-1.829, -0.935, -14.161], [-6.946, 2.695, -14.158], [-9.107, -0.369, -14.132], [-9.951, -4.311, -13.437], [-7.435, -6.125, -13.438], [-5.667, 1.818, -13.403], [-5.365, -3.066, -13.321], [-3.102, -0.031, -13.334], [-7.792, -1.249, -13.304], [-2.724, -4.921, -13.271], [-8.25, 3.599, -13.256], [-4.865, -7.868, -13.248], [-3.022, -2.565, -12.369], [-5.2, -5.44, -12.314], [-7.968, 1.171, -12.273], [-4.36, -10.152, -12.251], [-10.137, -2.0, -12.207], [-3.41, 2.444, -12.17], [-7.882, -4.037, -12.141], [-5.337, -0.318, -12.156], [-5.859, 4.112, -12.134], [-2.78, -0.199, -11.318], [-5.543, -2.803, -11.234], [-7.63, -1.486, -11.211], [-2.729, -4.953, -11.152], [-0.7, -1.759, -11.066], [-4.907, -7.791, -11.021], [-9.682, -4.042, -9.862], [-5.666, 1.824, -9.861], [-7.914, -5.727, -9.808], [-1.508, -3.599, -9.755], [-4.17, -5.979, -9.704], [-5.964, -4.382, -9.573], [-7.403, 0.214, -9.568], [-5.677, -9.467, -9.517], [-7.652, 5.38, -9.475], [-3.921, 0.32, -9.418], [-9.568, -2.77, -7.812], [-5.793, -2.793, -7.766], [-7.662, -1.335, -7.76], [-7.708, -6.776, -7.701], [-5.762, 2.726, -7.669], [-3.909, -1.352, -7.731], [-1.939, -2.636, -7.668], [-3.778, -6.87, -7.602], [-5.747, -8.115, -7.6], [-7.67, 4.081, -7.567], [-5.771, -4.074, -5.777], [-5.772, 1.342, -5.769], [-1.912, -4.079, -5.787], [-5.794, -9.54, -5.742], [-9.585, -4.043, -5.801], [-3.869, -0.031, -5.769], [-7.691, -5.428, -5.77], [0.016, 0.055, -5.718], [-3.833, -5.414, -5.762], [-7.688, -0.019, -5.787], [-3.846, -1.36, -3.846], [-7.693, -6.8, -3.846], [-7.693, 4.08, -3.846], [-3.846, -6.8, -3.846], [-7.693, -1.36, -3.846], [-5.77, -8.159, -3.846], [-5.77, -2.72, -3.846], [-9.616, -2.72, -3.846], [-1.923, -2.72, -3.846], [-5.77, 2.72, -3.846], [-5.77, -9.519, -1.923], [-5.77, -4.08, -1.923], [-9.616, -4.08, -1.923], [-1.923, -4.08, -1.923], [-5.77, 1.36, -1.923], [-3.846, -5.44, -1.923], [-3.846, 0.0, -1.923], [-7.693, 0.0, -1.923], [0.0, 0.0, -1.923], [-7.693, -5.44, -1.923], [-3.846, -6.8, 0.0], [-3.846, -1.36, 0.0], [-7.693, -1.36, 0.0], [-7.693, 4.08, 0.0], [-7.693, -6.8, 0.0], [-1.923, -2.72, 0.0], [-5.77, -8.159, 0.0], [-5.77, 2.72, 0.0], [-9.616, -2.72, 0.0], [-5.77, -2.72, 0.0], [-1.923, -4.08, 1.923], [-5.77, -9.519, 1.923], [-5.77, 1.36, 1.923], [-9.616, -4.08, 1.923], [-5.77, -4.08, 1.923], [0.0, 0.0, 1.923], [-3.846, -5.44, 1.923], [-7.693, -5.44, 1.923], [-7.693, 0.0, 1.923], [-3.846, 0.0, 1.923], [-7.693, 4.08, 3.846], [-3.846, -6.8, 3.846], [-7.693, -6.8, 3.846], [-7.693, -1.36, 3.846], [-3.846, -1.36, 3.846], [-9.616, -2.72, 3.846], [-1.923, -2.72, 3.846], [-5.77, -2.72, 3.846], [-5.77, 2.72, 3.846], [-5.77, -8.159, 3.846], [-9.623, -4.092, 5.787], [-1.918, -4.07, 5.778], [-5.768, -4.075, 5.772], [-5.768, 1.356, 5.754], [-5.786, -9.535, 5.758], [-7.702, -0.002, 5.757], [-0.008, -0.01, 5.774], [-3.858, -0.014, 5.779], [-7.693, -5.432, 5.788], [-3.837, -5.429, 5.759], [-7.756, -1.408, 7.644], [-5.718, 2.757, 7.643], [-3.843, -6.843, 7.64], [-5.787, -8.127, 7.643], [-7.703, 4.052, 7.698], [-5.771, -2.704, 7.7], [-3.83, -1.344, 7.728], [-1.954, -2.746, 7.73], [-7.683, -6.728, 7.764], [-9.638, -2.801, 7.765], [-7.785, 0.148, 9.385], [-5.684, 1.201, 9.385], [-11.493, -5.361, 9.552], [-5.826, -4.174, 9.553], [-3.877, -5.598, 9.611], [-5.749, -9.38, 9.611], [-3.713, -0.119, 9.764], [-2.07, -3.981, 9.764], [-7.726, -5.597, 9.872], [-9.595, -3.94, 9.871], [-4.811, -7.489, 10.953], [-5.482, -2.48, 11.162], [-7.994, 3.822, 11.162], [-7.526, -1.216, 11.215], [-5.951, 2.559, 11.215], [-2.892, -2.05, 12.074], [-7.195, -7.933, 12.144], [-10.124, -1.605, 12.149], [-8.222, 1.338, 12.182], [-5.257, 0.001, 12.188], [-7.755, -3.613, 12.217], [-9.569, -5.93, 12.223], [-5.036, -5.071, 12.249], [-4.59, -9.903, 12.247], [-4.81, -7.486, 13.222], [-5.276, -2.675, 13.258], [-8.189, 4.023, 13.257], [-7.764, -0.902, 13.277], [-5.699, 2.249, 13.274], [-3.069, 0.419, 13.321], [-2.704, -4.511, 13.324], [-9.955, -3.837, 13.434], [-7.354, -5.694, 13.436], [-1.824, -0.516, 14.102], [-3.954, -3.584, 14.104], [-4.356, 1.323, 14.129], [-9.115, 0.019, 14.132], [-6.519, -1.771, 14.141], [-6.951, 3.116, 14.138], [-3.526, -8.396, 14.166], [-6.098, -6.583, 14.166], [-8.659, -4.768, 14.287], [-1.614, -2.958, 15.041], [-4.165, -1.136, 15.041], [-6.738, 0.674, 15.055], [-5.881, -8.985, 15.073], [-3.745, -5.986, 15.077], [-8.869, -2.355, 15.108], [-8.45, -7.175, 15.106], [-6.305, -4.165, 15.113], [-11.014, -5.365, 15.111], [-3.953, -3.558, 16.038], [-1.82, -0.539, 16.031], [-3.538, -8.384, 16.071], [-9.084, 0.053, 16.038], [-6.956, 3.091, 16.019], [-8.657, -4.765, 16.101], [-6.513, -1.747, 16.024], [-4.385, 1.29, 16.032], [-6.082, -6.588, 16.069], [-2.67, -4.468, 16.934], [-0.542, -1.447, 16.934], [-9.944, -3.856, 16.986], [-7.801, -0.839, 16.943], [-5.674, 2.186, 16.936], [-7.374, -5.674, 16.984], [-5.232, -2.649, 16.94], [-3.103, 0.368, 16.925], [-4.811, -7.486, 16.97], [-8.02, 1.58, 17.866], [-9.732, -6.278, 17.895], [-7.59, -3.251, 17.902], [-5.456, -0.233, 17.855], [-7.165, -8.09, 17.884], [-5.022, -5.067, 17.891], [-2.885, -2.049, 17.862], [-4.603, -9.906, 17.886], [-2.461, -6.88, 17.9], [-2.664, -4.463, 18.817], [-0.538, -1.445, 18.806], [-9.945, -3.861, 18.85], [-7.801, -0.836, 18.818], [-5.672, 2.18, 18.798], [-7.374, -5.672, 18.839], [-5.232, -2.646, 18.81], [-3.105, 0.362, 18.789], [-4.813, -7.486, 18.833], [-9.076, 0.074, 19.734], [-6.955, 3.096, 19.712], [-8.664, -4.769, 19.757], [-6.525, -1.732, 19.713], [-4.397, 1.265, 19.676], [-6.098, -6.576, 19.748], [-3.933, -3.553, 19.711], [-1.814, -0.551, 19.701], [-3.54, -8.403, 19.749]]}, "structure_relaxed_in_r2scan": {"lattice_angstrom": [[-7.693, 5.44, 0.0], [-3.846, -10.879, 0.0], [0.453, -4.397, 35.846]], "species": ["Lu", "Lu", "Lu", "Lu", "Lu", "Lu", "Lu", "Lu", "Lu", "B", "B", "B", "B", "B", "B", "B", "B", "B", "B", "B", "B", "B", "B", "B", "B", "B", "B", "Lu", "Lu", "Lu", "Lu", "Lu", "Lu", "Lu", "Lu", "Lu", "Si", "Si", "Si", "Si", "Si", "Si", "Si", "Si", "Si", "Si", "Si", "Si", "Si", "Si", "Si", "Si", "Si", "Si", "Si", "Si", "Si", "Si", "Si", "Si", "Si", "Si", "Si", "Si", "Si", "Si", "Si", "Si", "Si", "Si", "Si", "Si", "Si", "Si", "Si", "Si", "Si", "Si", "Si", "Si", "Si", "Si", "Si", "Si", "Si", "Si", "Si", "Si", "Si", "Si", "Si", "Si", "Si", "Si", "Si", "Si", "Si", "Si", "Si", "Si", "Si", "Si", "Si", "Si", "Si", "Si", "Si", "Si", "Si", "Si", "Si", "Si", "Si", "Si", "Si", "Si", "Si", "Si", "Si", "Si", "Si", "Si", "Si", "Si", "Si", "Si", "Si", "Si", "Si", "Si", "Si", "Si", "Si", "Si", "Si", "Si", "Si", "Si", "Si", "Si", "Si", "Si", "Si", "Si", "Si", "Si", "Si", "Si", "Si", "Si", "Si", "Si", "Si", "Si", "Si", "Si", "Si", "Lu", "Lu", "Lu", "Lu", "Lu", "Lu", "Lu", "Lu", "Lu", "B", "B", "B", "B", "B", "B", "B", "B", "B", "B", "B", "B", "B", "B", "B", "B", "B", "B", "Lu", "Lu", "Lu", "Lu", "Lu", "Lu", "Lu", "Lu", "Lu", "B", "B", "B", "B", "B", "B", "B", "B", "B", "B", "B", "B", "B", "B", "B", "B", "B", "B", "Lu", "Lu", "Lu", "Lu", "Lu", "Lu", "Lu", "Lu", "Lu", "B", "B", "B", "B", "B", "B", "B", "B", "B", "B", "B", "B", "B", "B", "B", "B", "B", "B"], "cartesian_positions_angstrom": [[-4.616, 3.252, -15.166], [-6.354, -4.609, -15.142], [-7.195, 5.059, -15.116], [-8.885, -2.781, -15.119], [-4.202, -1.58, -15.126], [-6.741, 0.256, -15.119], [-1.628, -3.396, -15.07], [-2.036, 1.46, -15.11], [-3.765, -6.419, -15.069], [-8.69, -5.241, -14.297], [-3.529, -8.83, -14.219], [-6.551, -2.16, -14.193], [-4.384, 0.87, -14.209], [-4.028, -4.006, -14.174], [-6.137, -7.022, -14.212], [-1.83, -0.954, -14.163], [-6.948, 2.672, -14.182], [-9.101, -0.384, -14.134], [-9.93, -4.331, -13.461], [-7.427, -6.144, -13.455], [-5.662, 1.794, -13.411], [-5.352, -3.088, -13.322], [-3.111, -0.064, -13.343], [-7.782, -1.261, -13.304], [-2.722, -4.941, -13.265], [-8.234, 3.582, -13.255], [-4.874, -7.908, -13.257], [-3.005, -2.576, -12.38], [-5.201, -5.454, -12.318], [-7.951, 1.146, -12.27], [-4.343, -10.168, -12.251], [-10.133, -2.027, -12.217], [-3.404, 2.433, -12.184], [-7.874, -4.061, -12.138], [-5.335, -0.345, -12.169], [-5.827, 4.066, -12.174], [-2.79, -0.218, -11.293], [-5.496, -2.821, -11.202], [-7.626, -1.505, -11.198], [-2.744, -4.97, -11.149], [-0.696, -1.755, -11.062], [-4.912, -7.796, -11.009], [-9.698, -3.994, -9.85], [-5.652, 1.89, -9.884], [-7.987, -5.726, -9.781], [-1.463, -3.616, -9.77], [-4.233, -5.961, -9.702], [-6.025, -4.388, -9.561], [-7.353, 0.212, -9.578], [-5.676, -9.456, -9.51], [-7.647, 5.4, -9.465], [-3.936, 0.35, -9.396], [-9.578, -2.736, -7.812], [-5.815, -2.806, -7.76], [-7.658, -1.321, -7.753], [-7.727, -6.787, -7.69], [-5.775, 2.714, -7.664], [-3.927, -1.368, -7.751], [-1.946, -2.643, -7.685], [-3.791, -6.841, -7.6], [-5.752, -8.107, -7.589], [-7.677, 4.082, -7.563], [-5.782, -4.073, -5.772], [-5.775, 1.336, -5.766], [-1.917, -4.071, -5.789], [-5.804, -9.542, -5.744], [-9.586, -4.032, -5.807], [-3.874, -0.044, -5.781], [-7.697, -5.432, -5.769], [0.016, 0.059, -5.721], [-3.838, -5.404, -5.757], [-7.694, -0.017, -5.782], [-3.846, -1.36, -3.846], [-7.693, -6.8, -3.846], [-7.693, 4.08, -3.846], [-3.846, -6.8, -3.846], [-7.693, -1.36, -3.846], [-5.77, -8.159, -3.846], [-5.77, -2.72, -3.846], [-9.616, -2.72, -3.846], [-1.923, -2.72, -3.846], [-5.77, 2.72, -3.846], [-5.77, -9.519, -1.923], [-5.77, -4.08, -1.923], [-9.616, -4.08, -1.923], [-1.923, -4.08, -1.923], [-5.77, 1.36, -1.923], [-3.846, -5.44, -1.923], [-3.846, 0.0, -1.923], [-7.693, 0.0, -1.923], [0.0, 0.0, -1.923], [-7.693, -5.44, -1.923], [-3.846, -6.8, 0.0], [-3.846, -1.36, 0.0], [-7.693, -1.36, 0.0], [-7.693, 4.08, 0.0], [-7.693, -6.8, 0.0], [-1.923, -2.72, 0.0], [-5.77, -8.159, 0.0], [-5.77, 2.72, 0.0], [-9.616, -2.72, 0.0], [-5.77, -2.72, 0.0], [-1.923, -4.08, 1.923], [-5.77, -9.519, 1.923], [-5.77, 1.36, 1.923], [-9.616, -4.08, 1.923], [-5.77, -4.08, 1.923], [0.0, 0.0, 1.923], [-3.846, -5.44, 1.923], [-7.693, -5.44, 1.923], [-7.693, 0.0, 1.923], [-3.846, 0.0, 1.923], [-7.693, 4.08, 3.846], [-3.846, -6.8, 3.846], [-7.693, -6.8, 3.846], [-7.693, -1.36, 3.846], [-3.846, -1.36, 3.846], [-9.616, -2.72, 3.846], [-1.923, -2.72, 3.846], [-5.77, -2.72, 3.846], [-5.77, 2.72, 3.846], [-5.77, -8.159, 3.846], [-9.622, -4.089, 5.787], [-1.916, -4.072, 5.772], [-5.769, -4.074, 5.768], [-5.766, 1.358, 5.748], [-5.783, -9.532, 5.765], [-7.698, -0.0, 5.749], [-0.004, -0.009, 5.767], [-3.855, -0.011, 5.773], [-7.689, -5.434, 5.788], [-3.835, -5.429, 5.764], [-7.755, -1.405, 7.633], [-5.711, 2.758, 7.635], [-3.844, -6.829, 7.654], [-5.775, -8.133, 7.654], [-7.692, 4.061, 7.686], [-5.773, -2.707, 7.688], [-3.83, -1.349, 7.71], [-1.942, -2.737, 7.71], [-7.673, -6.736, 7.762], [-9.641, -2.788, 7.759], [-7.801, 0.165, 9.367], [-5.664, 1.182, 9.366], [-11.488, -5.347, 9.536], [-5.823, -4.179, 9.539], [-3.864, -5.582, 9.637], [-5.754, -9.386, 9.633], [-3.689, -0.15, 9.751], [-2.08, -3.939, 9.751], [-7.739, -5.609, 9.87], [-9.576, -3.918, 9.865], [-4.811, -7.485, 10.938], [-5.504, -2.481, 11.151], [-7.963, 3.83, 11.144], [-7.506, -1.197, 11.201], [-5.958, 2.544, 11.196], [-2.886, -2.046, 12.126], [-7.185, -7.894, 12.18], [-10.128, -1.632, 12.175], [-8.226, 1.354, 12.19], [-5.238, -0.002, 12.19], [-7.765, -3.591, 12.257], [-9.553, -5.949, 12.265], [-5.056, -5.074, 12.259], [-4.568, -9.898, 12.255], [-4.809, -7.486, 13.25], [-5.276, -2.669, 13.26], [-8.189, 4.021, 13.256], [-7.771, -0.891, 13.286], [-5.693, 2.243, 13.282], [-3.075, 0.415, 13.32], [-2.697, -4.503, 13.321], [-9.952, -3.848, 13.466], [-7.356, -5.676, 13.465], [-1.815, -0.524, 14.116], [-3.959, -3.572, 14.123], [-4.365, 1.328, 14.143], [-9.101, 0.022, 14.143], [-6.52, -1.764, 14.148], [-6.946, 3.115, 14.144], [-3.53, -8.395, 14.207], [-6.089, -6.576, 14.207], [-8.657, -4.763, 14.335], [-1.615, -2.96, 15.052], [-4.158, -1.133, 15.048], [-6.734, 0.675, 15.094], [-5.88, -8.983, 15.073], [-3.739, -5.982, 15.076], [-8.867, -2.345, 15.134], [-8.444, -7.183, 15.131], [-6.297, -4.159, 15.132], [-11.016, -5.371, 15.131], [-3.959, -3.554, 16.054], [-1.816, -0.541, 16.039], [-3.542, -8.375, 16.088], [-9.076, 0.06, 16.049], [-6.955, 3.094, 16.034], [-8.654, -4.762, 16.125], [-6.506, -1.742, 16.045], [-4.388, 1.29, 16.046], [-6.078, -6.591, 16.087], [-2.665, -4.462, 16.951], [-0.54, -1.442, 16.956], [-9.947, -3.859, 17.014], [-7.798, -0.836, 16.972], [-5.678, 2.183, 16.962], [-7.37, -5.671, 17.006], [-5.231, -2.649, 16.965], [-3.099, 0.366, 16.936], [-4.81, -7.487, 16.997], [-8.014, 1.582, 17.89], [-9.728, -6.276, 17.92], [-7.586, -3.25, 17.932], [-5.453, -0.232, 17.883], [-7.16, -8.091, 17.919], [-5.026, -5.071, 17.928], [-2.882, -2.047, 17.895], [-4.599, -9.907, 17.913], [-2.456, -6.879, 17.927], [-2.666, -4.468, 18.847], [-0.536, -1.449, 18.838], [-9.95, -3.861, 18.898], [-7.801, -0.837, 18.856], [-5.675, 2.186, 18.837], [-7.374, -5.665, 18.879], [-5.236, -2.645, 18.851], [-3.098, 0.366, 18.817], [-4.808, -7.487, 18.875], [-9.074, 0.071, 19.771], [-6.956, 3.102, 19.753], [-8.661, -4.764, 19.796], [-6.532, -1.726, 19.768], [-4.39, 1.276, 19.718], [-6.096, -6.57, 19.799], [-3.93, -3.558, 19.755], [-1.805, -0.554, 19.746], [-3.533, -8.4, 19.794]]}}, {"contact_face": "(0001)", "contact_strains_percent": [-0.9, -2.9], "area_angstrom2": 104.6, "formula": "B72Lu46Si132", "electron_barrier_eV": 0.58, "hole_barrier_eV": 0.54, "interface_energy_J_per_m2": 1.34, "k_mesh": [4, 2, 1], "largest_force_eV_per_angstrom": 0.086, "relaxation_settled": true, "thickest_mixed_layer_angstrom": 0.7, "contact_atoms": 118, "contact_atoms_over_3.6_angstrom_from_the_semiconductors": 82, "structure_from_the_learned_potential": {"lattice_angstrom": [[-7.693, 5.44, 0.0], [-3.846, -10.879, 0.0], [-2.715, -3.847, 38.8]], "species": ["B", "B", "B", "B", "B", "B", "B", "B", "B", "B", "B", "B", "B", "B", "B", "B", "B", "B", "B", "B", "B", "B", "B", "B", "Si", "Lu", "Lu", "Lu", "Lu", "Lu", "Lu", "Lu", "Lu", "Lu", "Lu", "Lu", "Si", "Si", "Si", "Si", "Si", "Si", "Si", "Si", "Si", "Si", "Si", "Si", "Si", "Si", "Si", "Si", "Si", "Si", "Si", "Si", "Si", "Si", "Si", "Si", "Si", "Si", "Si", "Si", "Si", "Si", "Si", "Si", "Si", "Si", "Si", "Si", "Si", "Si", "Si", "Si", "Si", "Si", "Si", "Si", "Si", "Si", "Si", "Si", "Si", "Si", "Si", "Si", "Si", "Si", "Si", "Si", "Si", "Si", "Si", "Si", "Si", "Si", "Si", "Si", "Si", "Si", "Si", "Si", "Si", "Si", "Si", "Si", "Si", "Si", "Si", "Si", "Si", "Si", "Si", "Si", "Si", "Si", "Si", "Si", "Si", "Si", "Si", "Si", "Si", "Si", "Si", "Si", "Si", "Si", "Si", "Si", "Si", "Si", "Si", "Si", "Si", "Si", "Si", "Si", "Si", "Si", "Si", "Si", "Si", "Si", "Si", "Si", "Si", "Si", "Si", "Si", "Si", "Si", "Si", "Si", "Si", "Si", "Si", "Si", "Si", "Si", "Si", "Si", "Si", "Si", "Lu", "Lu", "Lu", "Lu", "Lu", "Lu", "Lu", "Lu", "Lu", "Lu", "Lu", "Si", "B", "B", "B", "B", "B", "B", "B", "B", "B", "B", "B", "B", "B", "B", "B", "B", "B", "B", "B", "B", "B", "B", "B", "B", "Lu", "Lu", "Lu", "Lu", "Lu", "Lu", "Lu", "Lu", "Lu", "Lu", "Lu", "Lu", "B", "B", "B", "B", "B", "B", "B", "B", "B", "B", "B", "B", "B", "B", "B", "B", "B", "B", "B", "B", "B", "B", "B", "B", "Lu", "Lu", "Lu", "Lu", "Lu", "Lu", "Lu", "Lu", "Lu", "Lu", "Lu", "Lu"], "cartesian_positions_angstrom": [[-3.63, 0.699, -15.796], [-1.8, 0.563, -15.781], [-4.377, 2.344, -15.768], [-4.604, -8.808, -15.755], [-5.359, -7.158, -15.732], [-7.134, -7.015, -15.72], [-6.162, 2.502, -15.671], [-4.669, -0.787, -15.672], [-6.928, 4.207, -15.67], [-6.516, -0.626, -15.658], [-10.455, -3.532, -15.661], [-2.132, -2.611, -15.658], [-9.394, -2.012, -15.651], [-3.914, -2.452, -15.65], [-7.247, 1.001, -15.652], [-7.598, -2.166, -15.642], [-2.484, -5.786, -15.642], [-9.095, 1.184, -15.641], [-1.029, -1.076, -15.656], [-6.809, -3.84, -15.636], [-9.712, -5.182, -15.645], [-4.29, -5.636, -15.639], [-5.02, -3.985, -15.634], [-7.867, -5.357, -15.632], [-6.424, -8.724, -14.419], [-3.598, -7.368, -13.932], [-8.938, -6.904, -13.934], [-5.756, -2.236, -13.913], [-2.79, -0.86, -13.912], [-7.946, 2.692, -13.882], [-8.404, -0.468, -13.866], [-3.893, -10.341, -13.851], [-8.58, -3.706, -13.814], [-5.339, 0.849, -13.812], [-3.254, -4.106, -13.768], [-6.064, -5.594, -13.728], [-5.588, -7.963, -11.778], [-1.888, -2.768, -11.596], [-4.074, -1.556, -11.583], [-9.764, -2.56, -11.575], [-7.683, 4.198, -11.576], [-5.778, 2.7, -11.572], [-7.426, -1.593, -11.555], [-7.663, -6.642, -11.528], [-3.788, -6.298, -11.502], [-5.754, -3.299, -11.46], [-5.774, -9.441, -9.826], [-3.847, -0.028, -9.743], [-7.643, -0.082, -9.694], [-5.76, 1.338, -9.668], [-3.853, -10.804, -9.658], [-9.633, -3.989, -9.664], [-1.848, -4.068, -9.622], [-7.745, -5.432, -9.535], [-3.791, -5.372, -9.418], [-5.782, -4.176, -9.371], [-5.79, -8.179, -7.779], [-3.806, -1.321, -7.74], [-5.793, 2.693, -7.713], [-7.676, 4.124, -7.722], [-7.694, -1.332, -7.69], [-1.881, -2.695, -7.704], [-9.592, -2.731, -7.675], [-7.728, -6.834, -7.668], [-5.757, -2.651, -7.625], [-3.832, -6.856, -7.634], [-5.765, -4.077, -5.755], [-5.773, 1.355, -5.772], [-1.921, -4.065, -5.778], [-5.767, -9.509, -5.803], [-9.601, -4.091, -5.76], [-3.835, 0.005, -5.783], [-7.687, -5.45, -5.763], [0.005, 0.008, -5.773], [-3.844, -5.437, -5.757], [-7.7, 0.012, -5.762], [-3.846, -1.36, -3.846], [-7.693, -6.8, -3.846], [-7.693, 4.08, -3.846], [-3.846, -6.8, -3.846], [-7.693, -1.36, -3.846], [-5.77, -8.159, -3.846], [-5.77, -2.72, -3.846], [-9.616, -2.72, -3.846], [-1.923, -2.72, -3.846], [-5.77, 2.72, -3.846], [-5.77, -9.519, -1.923], [-5.77, -4.08, -1.923], [-9.616, -4.08, -1.923], [-1.923, -4.08, -1.923], [-5.77, 1.36, -1.923], [-3.846, -5.44, -1.923], [-3.846, 0.0, -1.923], [-7.693, 0.0, -1.923], [0.0, 0.0, -1.923], [-7.693, -5.44, -1.923], [-3.846, -6.8, 0.0], [-3.846, -1.36, 0.0], [-7.693, -1.36, 0.0], [-7.693, 4.08, 0.0], [-7.693, -6.8, 0.0], [-1.923, -2.72, 0.0], [-5.77, -8.159, 0.0], [-5.77, 2.72, 0.0], [-9.616, -2.72, 0.0], [-5.77, -2.72, 0.0], [-1.923, -4.08, 1.923], [-5.77, -9.519, 1.923], [-5.77, 1.36, 1.923], [-9.616, -4.08, 1.923], [-5.77, -4.08, 1.923], [0.0, 0.0, 1.923], [-3.846, -5.44, 1.923], [-7.693, -5.44, 1.923], [-7.693, 0.0, 1.923], [-3.846, 0.0, 1.923], [-7.693, 4.08, 3.846], [-3.846, -6.8, 3.846], [-7.693, -6.8, 3.846], [-7.693, -1.36, 3.846], [-3.846, -1.36, 3.846], [-9.616, -2.72, 3.846], [-1.923, -2.72, 3.846], [-5.77, -2.72, 3.846], [-5.77, 2.72, 3.846], [-5.77, -8.159, 3.846], [-9.616, -4.064, 5.782], [-1.931, -4.081, 5.784], [-5.786, -4.09, 5.768], [-5.762, 1.342, 5.762], [-5.769, -9.525, 5.747], [-7.695, 0.003, 5.788], [0.002, -0.002, 5.763], [-3.844, -0.014, 5.768], [-7.711, -5.437, 5.764], [-3.85, -5.442, 5.784], [-5.778, -8.122, 7.627], [-7.683, 4.015, 7.642], [-3.89, -1.406, 7.671], [-9.584, -2.69, 7.711], [-7.713, -6.795, 7.685], [-5.809, -2.738, 7.694], [-5.764, 2.684, 7.691], [-3.831, -6.78, 7.736], [-1.948, -2.756, 7.744], [-7.687, -1.307, 7.761], [-1.966, 1.207, 9.359], [-11.487, -5.388, 9.439], [-3.94, -0.037, 9.567], [-9.562, -4.064, 9.622], [-5.779, -4.114, 9.613], [-7.654, -5.509, 9.659], [-5.79, 1.442, 9.701], [-3.879, -5.48, 9.728], [-7.702, 0.044, 9.751], [-1.947, -4.032, 9.765], [-5.803, -8.752, 11.419], [-7.626, 4.543, 11.523], [-7.418, -6.973, 11.536], [-1.753, -2.44, 11.554], [-5.833, 2.932, 11.572], [-3.933, -1.264, 11.578], [-4.141, -6.996, 11.583], [-5.812, -2.883, 11.589], [-9.68, -2.784, 11.608], [-7.707, -1.32, 11.683], [-2.347, -0.286, 13.747], [-5.583, -4.864, 13.788], [-11.059, -4.307, 13.787], [-4.994, 1.47, 13.851], [-7.563, 3.171, 13.887], [-8.572, -6.171, 13.892], [-8.099, -2.931, 13.922], [-2.675, -3.505, 13.946], [-5.899, -7.9, 13.931], [-2.842, -6.571, 13.948], [-5.379, -1.577, 13.947], [-7.835, 0.207, 14.441], [-5.16, -9.652, 15.634], [-3.131, 1.387, 15.639], [-4.196, -0.126, 15.653], [-0.576, -0.427, 15.646], [-10.343, -6.023, 15.649], [-3.461, -1.786, 15.656], [-1.657, -1.946, 15.659], [-7.755, -7.842, 15.648], [-9.239, -4.488, 15.656], [-4.535, -3.292, 15.666], [-5.716, 3.178, 15.664], [-7.411, -4.662, 15.664], [-3.773, -4.96, 15.679], [-4.066, -8.11, 15.662], [-6.67, -6.295, 15.671], [-6.328, -3.145, 15.686], [-9.962, -2.838, 15.686], [-4.821, -6.462, 15.69], [-6.023, 0.05, 15.778], [-7.095, -1.468, 15.788], [-8.872, -1.319, 15.796], [-6.761, 1.697, 15.806], [-1.942, -5.1, 15.817], [-8.588, 1.85, 15.823], [-7.518, 3.376, 17.57], [-2.387, -0.265, 17.539], [-2.715, -3.433, 17.577], [-3.034, -6.62, 17.576], [-11.046, -4.35, 17.543], [-4.938, 1.552, 17.564], [-5.262, -1.631, 17.568], [-5.594, -4.804, 17.55], [-5.913, -7.978, 17.533], [-7.832, 0.192, 17.628], [-8.158, -3.002, 17.572], [-8.486, -6.165, 17.538], [-6.762, 1.704, 19.421], [-1.635, -1.926, 19.411], [-1.965, -5.109, 19.422], [-9.982, -2.847, 19.413], [-10.294, -6.01, 19.414], [-4.195, -0.113, 19.401], [-4.524, -3.303, 19.4], [-4.849, -6.474, 19.407], [-5.165, -9.637, 19.405], [-7.092, -1.489, 19.409], [-7.413, -4.665, 19.402], [-7.726, -7.821, 19.407], [-5.694, 3.214, 19.414], [-0.567, -0.414, 19.412], [-8.577, 1.86, 19.424], [-8.906, -1.33, 19.419], [-9.229, -4.507, 19.409], [-3.126, 1.399, 19.405], [-3.442, -1.772, 19.403], [-3.772, -4.956, 19.41], [-4.098, -8.129, 19.412], [-6.008, 0.044, 19.412], [-6.339, -3.148, 19.4], [-6.661, -6.318, 19.403], [-7.511, 3.362, 21.284], [-2.383, -0.257, 21.26], [-2.696, -3.438, 21.248], [-3.029, -6.612, 21.273], [-11.05, -4.345, 21.283], [-4.948, 1.557, 21.26], [-5.272, -1.627, 21.202], [-5.59, -4.812, 21.245], [-5.917, -7.973, 21.275], [-7.834, 0.192, 21.257], [-8.169, -2.996, 21.243], [-8.478, -6.161, 21.279]]}, "structure_relaxed_in_r2scan": {"lattice_angstrom": [[-7.693, 5.44, 0.0], [-3.846, -10.879, 0.0], [-2.708, -3.839, 38.919]], "species": ["B", "B", "B", "B", "B", "B", "B", "B", "B", "B", "B", "B", "B", "B", "B", "B", "B", "B", "B", "B", "B", "B", "B", "B", "Si", "Lu", "Lu", "Lu", "Lu", "Lu", "Lu", "Lu", "Lu", "Lu", "Lu", "Lu", "Si", "Si", "Si", "Si", "Si", "Si", "Si", "Si", "Si", "Si", "Si", "Si", "Si", "Si", "Si", "Si", "Si", "Si", "Si", "Si", "Si", "Si", "Si", "Si", "Si", "Si", "Si", "Si", "Si", "Si", "Si", "Si", "Si", "Si", "Si", "Si", "Si", "Si", "Si", "Si", "Si", "Si", "Si", "Si", "Si", "Si", "Si", "Si", "Si", "Si", "Si", "Si", "Si", "Si", "Si", "Si", "Si", "Si", "Si", "Si", "Si", "Si", "Si", "Si", "Si", "Si", "Si", "Si", "Si", "Si", "Si", "Si", "Si", "Si", "Si", "Si", "Si", "Si", "Si", "Si", "Si", "Si", "Si", "Si", "Si", "Si", "Si", "Si", "Si", "Si", "Si", "Si", "Si", "Si", "Si", "Si", "Si", "Si", "Si", "Si", "Si", "Si", "Si", "Si", "Si", "Si", "Si", "Si", "Si", "Si", "Si", "Si", "Si", "Si", "Si", "Si", "Si", "Si", "Si", "Si", "Si", "Si", "Si", "Si", "Si", "Si", "Si", "Si", "Si", "Si", "Lu", "Lu", "Lu", "Lu", "Lu", "Lu", "Lu", "Lu", "Lu", "Lu", "Lu", "Si", "B", "B", "B", "B", "B", "B", "B", "B", "B", "B", "B", "B", "B", "B", "B", "B", "B", "B", "B", "B", "B", "B", "B", "B", "Lu", "Lu", "Lu", "Lu", "Lu", "Lu", "Lu", "Lu", "Lu", "Lu", "Lu", "Lu", "B", "B", "B", "B", "B", "B", "B", "B", "B", "B", "B", "B", "B", "B", "B", "B", "B", "B", "B", "B", "B", "B", "B", "B", "Lu", "Lu", "Lu", "Lu", "Lu", "Lu", "Lu", "Lu", "Lu", "Lu", "Lu", "Lu"], "cartesian_positions_angstrom": [[-3.642, 0.678, -15.859], [-1.811, 0.541, -15.818], [-4.391, 2.334, -15.83], [-4.604, -8.821, -15.802], [-5.358, -7.165, -15.781], [-7.146, -7.017, -15.774], [-6.178, 2.492, -15.713], [-4.681, -0.802, -15.72], [-6.935, 4.185, -15.686], [-6.515, -0.645, -15.701], [-10.465, -3.547, -15.704], [-2.134, -2.623, -15.688], [-9.407, -2.027, -15.68], [-3.923, -2.466, -15.68], [-7.254, 0.99, -15.675], [-7.594, -2.184, -15.685], [-2.484, -5.803, -15.678], [-9.09, 1.169, -15.676], [-1.048, -1.104, -15.703], [-6.82, -3.856, -15.666], [-9.722, -5.199, -15.659], [-4.29, -5.651, -15.682], [-5.029, -4.002, -15.667], [-7.887, -5.366, -15.68], [-6.482, -8.763, -14.518], [-3.598, -7.384, -13.973], [-8.948, -6.918, -13.96], [-5.755, -2.252, -13.958], [-2.826, -0.889, -13.941], [-7.966, 2.678, -13.921], [-8.389, -0.513, -13.929], [-3.911, -10.389, -13.911], [-8.616, -3.703, -13.871], [-5.359, 0.845, -13.877], [-3.24, -4.132, -13.835], [-6.073, -5.57, -13.788], [-5.574, -8.006, -11.731], [-1.928, -2.73, -11.587], [-4.077, -1.514, -11.554], [-9.752, -2.544, -11.569], [-7.672, 4.178, -11.564], [-5.79, 2.68, -11.564], [-7.45, -1.577, -11.544], [-7.648, -6.702, -11.532], [-3.806, -6.326, -11.495], [-5.748, -3.257, -11.457], [-5.762, -9.461, -9.782], [-3.851, -0.014, -9.708], [-7.651, -0.066, -9.685], [-5.765, 1.348, -9.638], [-3.845, -10.817, -9.638], [-9.623, -4.002, -9.671], [-1.858, -4.056, -9.625], [-7.736, -5.452, -9.559], [-3.788, -5.37, -9.419], [-5.78, -4.182, -9.38], [-5.791, -8.174, -7.765], [-3.805, -1.329, -7.728], [-5.789, 2.702, -7.696], [-7.672, 4.121, -7.706], [-7.7, -1.33, -7.691], [-1.876, -2.696, -7.702], [-9.587, -2.74, -7.682], [-7.726, -6.823, -7.668], [-5.762, -2.652, -7.634], [-3.825, -6.858, -7.64], [-5.762, -4.074, -5.758], [-5.773, 1.353, -5.769], [-1.92, -4.066, -5.777], [-5.768, -9.506, -5.798], [-9.6, -4.09, -5.76], [-3.834, 0.003, -5.78], [-7.683, -5.446, -5.761], [0.006, 0.013, -5.769], [-3.841, -5.44, -5.761], [-7.7, 0.01, -5.762], [-3.846, -1.36, -3.846], [-7.693, -6.8, -3.846], [-7.693, 4.08, -3.846], [-3.846, -6.8, -3.846], [-7.693, -1.36, -3.846], [-5.77, -8.159, -3.846], [-5.77, -2.72, -3.846], [-9.616, -2.72, -3.846], [-1.923, -2.72, -3.846], [-5.77, 2.72, -3.846], [-5.77, -9.519, -1.923], [-5.77, -4.08, -1.923], [-9.616, -4.08, -1.923], [-1.923, -4.08, -1.923], [-5.77, 1.36, -1.923], [-3.846, -5.44, -1.923], [-3.846, 0.0, -1.923], [-7.693, 0.0, -1.923], [0.0, 0.0, -1.923], [-7.693, -5.44, -1.923], [-3.846, -6.8, 0.0], [-3.846, -1.36, 0.0], [-7.693, -1.36, 0.0], [-7.693, 4.08, 0.0], [-7.693, -6.8, 0.0], [-1.923, -2.72, 0.0], [-5.77, -8.159, 0.0], [-5.77, 2.72, 0.0], [-9.616, -2.72, 0.0], [-5.77, -2.72, 0.0], [-1.923, -4.08, 1.923], [-5.77, -9.519, 1.923], [-5.77, 1.36, 1.923], [-9.616, -4.08, 1.923], [-5.77, -4.08, 1.923], [0.0, 0.0, 1.923], [-3.846, -5.44, 1.923], [-7.693, -5.44, 1.923], [-7.693, 0.0, 1.923], [-3.846, 0.0, 1.923], [-7.693, 4.08, 3.846], [-3.846, -6.8, 3.846], [-7.693, -6.8, 3.846], [-7.693, -1.36, 3.846], [-3.846, -1.36, 3.846], [-9.616, -2.72, 3.846], [-1.923, -2.72, 3.846], [-5.77, -2.72, 3.846], [-5.77, 2.72, 3.846], [-5.77, -8.159, 3.846], [-9.614, -4.064, 5.777], [-1.929, -4.075, 5.78], [-5.784, -4.085, 5.765], [-5.762, 1.349, 5.762], [-5.767, -9.519, 5.745], [-7.692, 0.01, 5.779], [0.003, 0.0, 5.764], [-3.842, -0.004, 5.76], [-7.707, -5.433, 5.757], [-3.846, -5.438, 5.776], [-5.779, -8.111, 7.62], [-7.687, 4.02, 7.643], [-3.883, -1.382, 7.665], [-9.571, -2.685, 7.697], [-7.715, -6.783, 7.676], [-5.8, -2.71, 7.672], [-5.763, 2.695, 7.688], [-3.82, -6.786, 7.713], [-1.951, -2.747, 7.732], [-7.682, -1.29, 7.746], [-1.96, 1.229, 9.356], [-11.491, -5.378, 9.433], [-3.938, -0.016, 9.564], [-9.576, -4.051, 9.605], [-5.761, -4.089, 9.573], [-7.649, -5.469, 9.629], [-5.785, 1.458, 9.699], [-3.869, -5.46, 9.674], [-7.695, 0.05, 9.735], [-1.939, -4.032, 9.737], [-5.777, -8.666, 11.392], [-7.64, 4.523, 11.512], [-7.404, -6.895, 11.509], [-1.781, -2.451, 11.537], [-5.795, 2.966, 11.57], [-3.93, -1.257, 11.554], [-4.112, -6.919, 11.543], [-5.814, -2.873, 11.562], [-9.698, -2.77, 11.585], [-7.704, -1.359, 11.635], [-2.351, -0.299, 13.792], [-5.584, -4.859, 13.829], [-11.035, -4.326, 13.84], [-4.987, 1.487, 13.893], [-7.558, 3.166, 13.906], [-8.556, -6.199, 13.924], [-8.116, -2.948, 13.942], [-2.67, -3.513, 13.954], [-5.901, -7.928, 13.958], [-2.858, -6.577, 13.954], [-5.382, -1.572, 13.954], [-7.84, 0.248, 14.531], [-5.159, -9.671, 15.656], [-3.135, 1.37, 15.646], [-4.199, -0.133, 15.688], [-0.572, -0.443, 15.671], [-10.334, -6.038, 15.678], [-3.465, -1.792, 15.659], [-1.651, -1.947, 15.684], [-7.749, -7.851, 15.669], [-9.231, -4.503, 15.674], [-4.533, -3.3, 15.663], [-5.718, 3.176, 15.699], [-7.407, -4.668, 15.665], [-3.776, -4.966, 15.693], [-4.068, -8.122, 15.673], [-6.662, -6.304, 15.696], [-6.33, -3.154, 15.702], [-9.963, -2.847, 15.709], [-4.824, -6.471, 15.695], [-6.02, 0.036, 15.807], [-7.094, -1.486, 15.818], [-8.883, -1.336, 15.832], [-6.762, 1.697, 15.848], [-1.954, -5.116, 15.839], [-8.589, 1.848, 15.854], [-7.517, 3.364, 17.625], [-2.387, -0.276, 17.584], [-2.719, -3.442, 17.61], [-3.028, -6.626, 17.608], [-11.045, -4.361, 17.595], [-4.938, 1.535, 17.6], [-5.259, -1.64, 17.611], [-5.593, -4.818, 17.598], [-5.91, -7.99, 17.58], [-7.835, 0.189, 17.645], [-8.155, -3.009, 17.614], [-8.485, -6.171, 17.583], [-6.764, 1.691, 19.476], [-1.638, -1.934, 19.465], [-1.965, -5.115, 19.475], [-9.98, -2.85, 19.463], [-10.297, -6.02, 19.466], [-4.199, -0.124, 19.454], [-4.525, -3.308, 19.447], [-4.846, -6.48, 19.453], [-5.168, -9.648, 19.453], [-7.093, -1.49, 19.46], [-7.413, -4.668, 19.448], [-7.73, -7.834, 19.462], [-5.695, 3.201, 19.47], [-0.571, -0.424, 19.464], [-8.58, 1.849, 19.484], [-8.907, -1.332, 19.468], [-9.227, -4.509, 19.455], [-3.132, 1.389, 19.458], [-3.446, -1.78, 19.45], [-3.772, -4.961, 19.462], [-4.096, -8.131, 19.465], [-6.013, 0.034, 19.462], [-6.339, -3.152, 19.44], [-6.66, -6.324, 19.452], [-7.508, 3.35, 21.341], [-2.386, -0.27, 21.312], [-2.698, -3.445, 21.307], [-3.031, -6.621, 21.322], [-11.048, -4.349, 21.337], [-4.952, 1.543, 21.318], [-5.277, -1.642, 21.278], [-5.587, -4.819, 21.302], [-5.915, -7.985, 21.322], [-7.833, 0.183, 21.32], [-8.168, -3.006, 21.3], [-8.476, -6.177, 21.326]]}}, {"contact_face": "(11-20)", "contact_strains_percent": [3.9, -2.9], "area_angstrom2": 62.8, "formula": "B48Lu24Si86", "electron_barrier_eV": 0.75, "hole_barrier_eV": 0.37, "interface_energy_J_per_m2": 1.3, "k_mesh": [4, 4, 1], "largest_force_eV_per_angstrom": 0.061, "relaxation_settled": true, "thickest_mixed_layer_angstrom": 0.0, "contact_atoms": 72, "contact_atoms_over_3.6_angstrom_from_the_semiconductors": 51, "structure_from_the_learned_potential": {"lattice_angstrom": [[3.846, 5.44, 0.0], [-7.693, 5.44, 0.0], [1.249, -0.93, 40.836]], "species": ["B", "B", "B", "B", "Lu", "Lu", "Lu", "B", "B", "Lu", "B", "B", "B", "B", "B", "Lu", "Lu", "B", "B", "B", "B", "B", "B", "B", "Lu", "Lu", "Lu", "Si", "Si", "Si", "Si", "Si", "Si", "Si", "Si", "Si", "Si", "Si", "Si", "Si", "Si", "Si", "Si", "Si", "Si", "Si", "Si", "Si", "Si", "Si", "Si", "Si", "Si", "Si", "Si", "Si", "Si", "Si", "Si", "Si", "Si", "Si", "Si", "Si", "Si", "Si", "Si", "Si", "Si", "Si", "Si", "Si", "Si", "Si", "Si", "Si", "Si", "Si", "Si", "Si", "Si", "Si", "Si", "Si", "Si", "Si", "Si", "Si", "Si", "Si", "Si", "Si", "Si", "Si", "Si", "Si", "Si", "Si", "Si", "Si", "Si", "Si", "Si", "Si", "Si", "Si", "Si", "Si", "Si", "Si", "Si", "Si", "Si", "Lu", "Lu", "Lu", "B", "B", "B", "B", "B", "B", "B", "Lu", "B", "Lu", "B", "B", "B", "B", "Lu", "B", "B", "Lu", "Lu", "Lu", "B", "B", "B", "B", "B", "B", "B", "B", "B", "B", "Lu", "Lu", "Lu", "B", "B", "B", "B", "B", "B", "Lu", "Lu", "Lu"], "cartesian_positions_angstrom": [[0.552, 4.612, -18.037], [-0.742, 8.257, -18.036], [-2.452, 7.655, -18.039], [-1.157, 4.01, -18.036], [1.613, 7.042, -17.999], [-3.516, 5.231, -18.0], [-4.798, 8.856, -17.996], [-5.865, 6.436, -18.013], [0.119, 0.39, -18.013], [-0.951, 6.135, -16.444], [-3.346, 7.336, -16.418], [1.443, 4.934, -16.415], [-2.038, 3.701, -16.396], [-3.712, 3.129, -16.397], [3.089, 5.531, -16.389], [0.334, 2.504, -16.391], [-2.237, 9.764, -16.39], [-4.991, 6.739, -16.388], [0.526, 4.575, -15.048], [-2.429, 7.686, -15.048], [-0.816, 8.253, -15.032], [-1.086, 4.011, -15.03], [0.144, 0.411, -14.957], [-5.894, 6.414, -14.956], [-3.431, 5.221, -14.568], [1.528, 7.043, -14.568], [-4.798, 8.852, -14.492], [-1.387, 7.208, -13.445], [-0.51, 5.055, -13.443], [-0.176, 0.449, -12.913], [-5.579, 6.372, -12.914], [-1.686, 2.142, -11.838], [-4.064, 4.681, -11.841], [-0.118, 3.882, -11.478], [-1.777, 8.377, -11.477], [1.944, 2.758, -11.444], [-3.841, 9.5, -11.445], [1.903, 6.675, -9.677], [-3.808, 5.578, -9.676], [-0.056, 5.358, -9.628], [-1.851, 6.897, -9.626], [-3.821, 10.853, -9.527], [-5.775, 6.841, -9.527], [-1.945, 2.685, -7.772], [-3.81, 4.131, -7.769], [-1.875, 8.195, -7.674], [-0.034, 4.061, -7.674], [1.913, 2.752, -7.627], [-3.825, 9.5, -7.628], [-1.906, 6.811, -5.768], [-5.763, 6.792, -5.75], [-1.934, 1.365, -5.798], [-3.827, 5.444, -5.792], [-0.001, 0.013, -5.747], [-0.008, 5.436, -5.763], [-3.846, 4.08, -3.846], [-3.846, 9.519, -3.846], [0.0, 4.08, -3.846], [-1.923, 8.159, -3.846], [1.923, 2.72, -3.846], [-1.923, 2.72, -3.846], [-1.923, 6.8, -1.923], [-5.77, 6.8, -1.923], [-1.923, 1.36, -1.923], [-3.846, 5.44, -1.923], [0.0, 0.0, -1.923], [0.0, 5.44, -1.923], [-3.846, 4.08, 0.0], [-3.846, 9.519, 0.0], [0.0, 4.08, 0.0], [-1.923, 8.159, 0.0], [1.923, 2.72, 0.0], [-1.923, 2.72, 0.0], [-1.923, 6.8, 1.923], [-5.77, 6.8, 1.923], [-1.923, 1.36, 1.923], [-3.846, 5.44, 1.923], [0.0, 0.0, 1.923], [0.0, 5.44, 1.923], [-3.846, 4.08, 3.846], [-3.846, 9.519, 3.846], [0.0, 4.08, 3.846], [-1.923, 8.159, 3.846], [1.923, 2.72, 3.846], [-1.923, 2.72, 3.846], [-1.923, 6.788, 5.749], [-5.788, 6.798, 5.795], [-1.914, 1.365, 5.766], [-3.853, 5.448, 5.75], [-0.016, -0.01, 5.768], [0.011, 5.437, 5.796], [-3.837, 4.049, 7.629], [-1.945, 8.181, 7.629], [-3.894, 9.489, 7.677], [-1.888, 2.742, 7.676], [0.023, 4.118, 7.77], [1.888, 2.673, 7.772], [-3.839, 5.398, 9.53], [-1.947, 6.824, 9.527], [-3.918, 10.783, 9.632], [-1.868, 1.44, 9.627], [0.02, 5.562, 9.679], [-5.806, 6.662, 9.676], [-3.866, 4.042, 11.447], [-1.925, 8.174, 11.448], [-1.806, 2.916, 11.48], [-3.986, 9.302, 11.48], [-0.236, 4.651, 11.841], [-5.556, 7.566, 11.838], [-4.045, 5.868, 12.918], [-1.753, 6.347, 12.918], [3.309, 5.033, 13.446], [-1.41, 1.745, 13.448], [-0.982, 8.832, 14.49], [-6.192, 7.025, 14.571], [0.39, 5.199, 14.572], [-2.076, 6.393, 14.958], [-3.731, 5.831, 14.96], [2.735, 3.989, 15.032], [-0.845, 2.795, 15.032], [-2.456, 2.228, 15.047], [-3.347, 9.994, 15.051], [-1.173, 6.716, 16.388], [-2.265, 4.302, 16.392], [-4.632, 5.51, 16.393], [-3.54, 7.921, 16.395], [0.107, 3.107, 16.398], [1.782, 3.681, 16.4], [-6.279, 4.912, 16.417], [0.474, 7.314, 16.417], [2.867, 6.113, 16.448], [-3.758, 5.808, 18.015], [-2.048, 6.415, 18.014], [-0.981, 8.834, 17.999], [-6.111, 7.019, 18.004], [0.301, 5.207, 18.003], [2.658, 3.987, 18.037], [-2.484, 2.193, 18.038], [-0.771, 2.795, 18.039], [-3.324, 10.03, 18.042], [0.091, 3.092, 19.621], [-1.193, 6.719, 19.614], [-6.317, 4.9, 19.625], [1.795, 3.688, 19.621], [0.507, 7.323, 19.622], [-4.618, 5.504, 19.618], [-2.266, 4.303, 19.616], [-3.546, 7.923, 19.615], [2.864, 6.112, 19.622], [-2.476, 2.188, 21.217], [-3.756, 5.811, 21.22], [2.658, 3.993, 21.216], [-0.773, 2.783, 21.217], [-2.058, 6.415, 21.213], [-3.335, 10.036, 21.224], [-0.984, 8.835, 21.223], [-6.111, 7.015, 21.222], [0.298, 5.206, 21.217]]}, "structure_relaxed_in_r2scan": {"lattice_angstrom": [[3.846, 5.44, 0.0], [-7.693, 5.44, 0.0], [1.254, -0.924, 40.934]], "species": ["B", "B", "B", "B", "Lu", "Lu", "Lu", "B", "B", "Lu", "B", "B", "B", "B", "B", "Lu", "Lu", "B", "B", "B", "B", "B", "B", "B", "Lu", "Lu", "Lu", "Si", "Si", "Si", "Si", "Si", "Si", "Si", "Si", "Si", "Si", "Si", "Si", "Si", "Si", "Si", "Si", "Si", "Si", "Si", "Si", "Si", "Si", "Si", "Si", "Si", "Si", "Si", "Si", "Si", "Si", "Si", "Si", "Si", "Si", "Si", "Si", "Si", "Si", "Si", "Si", "Si", "Si", "Si", "Si", "Si", "Si", "Si", "Si", "Si", "Si", "Si", "Si", "Si", "Si", "Si", "Si", "Si", "Si", "Si", "Si", "Si", "Si", "Si", "Si", "Si", "Si", "Si", "Si", "Si", "Si", "Si", "Si", "Si", "Si", "Si", "Si", "Si", "Si", "Si", "Si", "Si", "Si", "Si", "Si", "Si", "Si", "Lu", "Lu", "Lu", "B", "B", "B", "B", "B", "B", "B", "Lu", "B", "Lu", "B", "B", "B", "B", "Lu", "B", "B", "Lu", "Lu", "Lu", "B", "B", "B", "B", "B", "B", "B", "B", "B", "B", "Lu", "Lu", "Lu", "B", "B", "B", "B", "B", "B", "Lu", "Lu", "Lu"], "cartesian_positions_angstrom": [[0.554, 4.61, -18.077], [-0.74, 8.257, -18.076], [-2.458, 7.651, -18.078], [-1.163, 4.0, -18.074], [1.619, 7.042, -18.033], [-3.522, 5.22, -18.033], [-4.797, 8.849, -18.024], [-5.863, 6.433, -18.052], [0.116, 0.386, -18.049], [-0.952, 6.13, -16.505], [-3.34, 7.327, -16.458], [1.438, 4.934, -16.452], [-2.038, 3.7, -16.449], [-3.712, 3.117, -16.449], [3.093, 5.525, -16.423], [0.343, 2.495, -16.429], [-2.245, 9.766, -16.43], [-4.996, 6.74, -16.424], [0.512, 4.626, -15.068], [-2.418, 7.634, -15.069], [-0.8, 8.223, -15.058], [-1.105, 4.037, -15.058], [0.143, 0.402, -14.961], [-5.89, 6.418, -14.964], [-3.422, 5.194, -14.576], [1.519, 7.066, -14.578], [-4.8, 8.848, -14.499], [-1.377, 7.24, -13.431], [-0.532, 5.022, -13.43], [-0.176, 0.466, -12.888], [-5.586, 6.345, -12.893], [-1.687, 2.128, -11.818], [-4.07, 4.686, -11.818], [-0.117, 3.865, -11.458], [-1.795, 8.389, -11.456], [1.942, 2.746, -11.439], [-3.856, 9.504, -11.438], [1.899, 6.671, -9.662], [-3.813, 5.58, -9.661], [-0.056, 5.36, -9.609], [-1.857, 6.89, -9.609], [-3.829, 10.851, -9.52], [-5.779, 6.838, -9.521], [-1.949, 2.681, -7.763], [-3.814, 4.128, -7.763], [-1.873, 8.186, -7.664], [-0.044, 4.062, -7.663], [1.905, 2.755, -7.624], [-3.823, 9.492, -7.625], [-1.907, 6.811, -5.76], [-5.762, 6.791, -5.751], [-1.94, 1.363, -5.794], [-3.826, 5.441, -5.792], [-0.004, 0.012, -5.75], [-0.013, 5.434, -5.758], [-3.846, 4.08, -3.846], [-3.846, 9.519, -3.846], [0.0, 4.08, -3.846], [-1.923, 8.159, -3.846], [1.923, 2.72, -3.846], [-1.923, 2.72, -3.846], [-1.923, 6.8, -1.923], [-5.77, 6.8, -1.923], [-1.923, 1.36, -1.923], [-3.846, 5.44, -1.923], [0.0, 0.0, -1.923], [0.0, 5.44, -1.923], [-3.846, 4.08, 0.0], [-3.846, 9.519, 0.0], [0.0, 4.08, 0.0], [-1.923, 8.159, 0.0], [1.923, 2.72, 0.0], [-1.923, 2.72, 0.0], [-1.923, 6.8, 1.923], [-5.77, 6.8, 1.923], [-1.923, 1.36, 1.923], [-3.846, 5.44, 1.923], [0.0, 0.0, 1.923], [0.0, 5.44, 1.923], [-3.846, 4.08, 3.846], [-3.846, 9.519, 3.846], [0.0, 4.08, 3.846], [-1.923, 8.159, 3.846], [1.923, 2.72, 3.846], [-1.923, 2.72, 3.846], [-1.919, 6.788, 5.749], [-5.791, 6.799, 5.791], [-1.911, 1.367, 5.757], [-3.855, 5.45, 5.75], [-0.017, -0.01, 5.758], [0.016, 5.437, 5.792], [-3.83, 4.046, 7.622], [-1.948, 8.189, 7.622], [-3.898, 9.494, 7.661], [-1.882, 2.739, 7.661], [0.024, 4.12, 7.761], [1.889, 2.674, 7.76], [-3.839, 5.403, 9.518], [-1.943, 6.83, 9.517], [-3.915, 10.791, 9.605], [-1.869, 1.441, 9.605], [0.022, 5.569, 9.659], [-5.805, 6.662, 9.658], [-3.869, 4.056, 11.435], [-1.917, 8.177, 11.434], [-1.81, 2.937, 11.453], [-3.978, 9.292, 11.451], [-0.239, 4.673, 11.814], [-5.55, 7.557, 11.812], [-4.035, 5.898, 12.887], [-1.752, 6.336, 12.883], [3.294, 5.002, 13.424], [-1.398, 1.78, 13.424], [-0.977, 8.836, 14.491], [-6.2, 7.049, 14.569], [0.399, 5.177, 14.572], [-2.073, 6.401, 14.954], [-3.733, 5.825, 14.957], [2.717, 4.02, 15.051], [-0.825, 2.767, 15.051], [-2.441, 2.178, 15.061], [-3.358, 10.049, 15.063], [-1.176, 6.718, 16.415], [-2.273, 4.308, 16.422], [-4.626, 5.505, 16.417], [-3.531, 7.917, 16.423], [0.108, 3.104, 16.442], [1.782, 3.688, 16.442], [-6.283, 4.917, 16.45], [0.478, 7.311, 16.445], [2.869, 6.113, 16.498], [-3.76, 5.81, 18.044], [-2.046, 6.418, 18.042], [-0.979, 8.834, 18.017], [-6.101, 7.024, 18.026], [0.298, 5.202, 18.026], [2.656, 3.986, 18.069], [-2.483, 2.193, 18.069], [-0.767, 2.803, 18.067], [-3.319, 10.032, 18.071], [0.095, 3.092, 19.667], [-1.188, 6.728, 19.657], [-6.312, 4.898, 19.671], [1.798, 3.688, 19.668], [0.505, 7.332, 19.663], [-4.618, 5.503, 19.663], [-2.262, 4.309, 19.64], [-3.541, 7.918, 19.638], [2.867, 6.114, 19.64], [-2.474, 2.193, 21.26], [-3.752, 5.817, 21.265], [2.665, 3.988, 21.264], [-0.772, 2.788, 21.26], [-2.057, 6.422, 21.257], [-3.334, 10.031, 21.271], [-0.982, 8.841, 21.289], [-6.107, 7.011, 21.287], [0.303, 5.206, 21.287]]}}], "notes_on_the_results": {"notes": ["the search could add or remove atoms at the chemical potentials given, as if from a reservoir, and the interface energy includes what that gained; had the two crystals been their only source, with pure elements left over, the same cells would give 1.75 J/m², or less if those elements reacted in turn"]}, "run_times": ["structure search with the learned potential PET-MAD, 8 runs (98 to 250 atoms): 516 to 1,639 s each on 16 vCPUs (AMD EPYC, Intel Xeon).", "r²SCAN relaxation in our DFT code, 4 runs (98 to 250 atoms): 171 to 3,141 s each on 16 vCPUs (Intel Xeon).", "r²SCAN single point in our DFT code, 4 runs (98 to 250 atoms): 263 to 1,810 s each on 16 vCPUs (Intel Xeon)."]}